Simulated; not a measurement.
{"formula": "Cu2AlS3", "space_group": "Imm2", "property": "surface energy and work function", "of": {"face": "(0 1 1)", "terminations": ["Cu, with S at 0.43 Å and Al at 1.67 Å beneath it as cut", "S, with Cu at 0.43 Å, S at 1.61 Å and Al at 1.94 Å beneath it as cut"]}, "method": {"name": "r²SCAN on a slab", "program": "dft", "known_error": "In our r²SCAN tests, work functions were 0.2 eV too low on average and up to 0.7 (37 faces of 16 crystals), and five elements' mean surface energies within 21% of measurement; compounds' are untested."}, "notes": ["The surface stress is rough: in our test on one face of a metal, it went from 0.8 to 1.9 N/m with the mesh and the thickness.", "The cut breaks 13.3 Cu–S (2.25 to 2.34 Å) bonds per nm², for the two new faces together.", "The slab's two sides differ, so its energy and stress are their means, and any pair of numbers is in the order of the terminations.", "The slab is bare and stoichiometric. A learned potential (PET-OMat) chose its cut and starting positions, from which r²SCAN relaxed it, with its middle held. A reconstruction may have been missed, and no other thickness was tried."], "values": {"mean_surface_energy_J_per_m2": 0.55, "work_function_eV": [5.41, 5.41], "mean_tensile_surface_stress_averaged_over_directions_N_per_m": -0.2, "outer_atoms_move_out_from_slab_middle_A": [{"Cu": -0.86}, {"S": 0.02}]}, "structure": {"cell": {"a": 3.652, "b": 11.151, "c": 5.334}, "sites": [["Cu", "4d", 0, 0.3305, 0], ["Al", "2a", 0, 0, 0.016], ["S", "2b", 0, 0.5, 0.2587], ["S", "4d", 0, 0.1669, 0.2526]], "relaxed_in": "r²SCAN", "starting_structure": "a calculated one from the Alexandria database", "slab": {"atoms": 36, "thickness_A": 14.4, "surface_cell": {"a": 6.44, "b": 7.3, "gamma": 106.5}}}, "ground_state": {"method": "r²SCAN", "program": "dft", "energy_above_hull_meV_per_atom": 4, "magnetic_order": "none"}, "notes_on_the_results": {"notes": ["Relaxing forms new S–S bonds of 2.23 Å, and doubles the face's cell.", "Another cut of this face gives 0.54 J/m², as the mean of its two sides."]}, "run_times": {"this_property": ["The learned potential PET-OMat, first guess at the structure, which DFT may not use (6 atoms): 10 s on 4 vCPUs (AMD EPYC).", "The learned potential PET-OMat, screening and relaxations of candidate slabs, 3 runs (at most 112 atoms): from 33 s (1 face) to 3.1 min (14 faces) on 16 vCPUs (AMD EPYC), summing to 4.7 min.", "r²SCAN relaxation in a fixed cell, 5 runs (cell with vacuum): from 29 s (18 atoms, 70 k-points, 4 steps) to 4.6 min (60 atoms, 20 k-points, 5 steps) on 16 vCPUs (Intel Xeon), summing to 9.3 min.", "r²SCAN single point, 9 runs: from 28 s (6 atoms, 1,980 k-points) to 3.6 min (60 atoms, 48 k-points, cell with vacuum) on 16 vCPUs, summing to 12 min.", "Together these used 7.0 vCPU-hours.", "These runs were for 5 cuts of its faces together."]}}